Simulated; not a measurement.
{"reaction": "Hf(NHiPr)(NMe2)3 → Hf(NH2)(NMe2)3 + propene", "what": "Loss of an alkene from NHiPr in tris(dimethylamido)(isopropylamido)hafnium, in the gas", "ligands": {"NHiPr": "isopropylamido", "NMe2": "dimethylamido", "NH2": "amido"}, "about": "Each species is calculated as one uncharged molecule in vacuum, in its lowest form found, whatever its form in a real solid, liquid or vapour. Molecules are chosen to fill series, and some have never been made.", "series": ["Loss of an alkene from NHiPr in M(NHiPr)(NMe2)3, in the gas", "Loss of an alkene from X in Hf(NMe2)3X, in the gas"], "method": {"program": "The DFT code, in Gaussian basis sets, with all electrons and scalar relativity (X2C).", "structures": "Shapes, conformers and spins were searched with the learned potential OrbMol-v2. The lowest few of each spin were then relaxed in PBE0-D3(BJ), which also gave the harmonic vibrations. That used x2c-TZVPPall on C and H, and the energies' basis on other atoms.", "energies": "Single points on those structures, each with a search for lower electronic states, in x2c-TZVPPall (quadruple zeta from K on) with added diffuse functions, and with no counterpoise correction. Open shells are unrestricted, and so is a singlet where that lowers it. Each species has the spin that is lowest in ωB97M-V, which is the main method. ωB97M(2) is a double hybrid.", "CCSD(T)": "On restricted Hartree–Fock orbitals, in x2c-TZVPPall, plus MP2's change on going to x2c-QZVPPall with added diffuse functions. Hf to Hg instead have cc-pwCVTZ-PP and cc-pwCVQZ-PP, with core potentials. The valence is correlated, with any shells just under it, and the rest is frozen. It isn't extrapolated to a complete basis.", "thermal_terms": "An ideal gas at 1 bar, of rigid rotors with PBE0-D3(BJ)'s unscaled harmonic vibrations. The entropy of modes under about 100 cm⁻¹ is damped by Grimme's formula. Only one conformer counts, so entropies and free energies of floppy molecules are rough. All the methods share these terms, and the spin–orbit shift.", "charges_and_bond_orders": "Intrinsic charges and spin populations come from the DFT code's own form of intrinsic atomic orbitals, and bond orders are Wiberg–Mayer indices in similar orbitals.", "spin_orbit_coupling": "Its shift is that of self-consistent two-component PBE0, in a triple-zeta basis with spin–orbit core potentials on heavy atoms. A light degenerate radical has its first-order lowering instead, and a free F, Cl or Br atom has its hydride's shift plus that lowering (an atom's from the DFT code's built-in PBE atom)."}, "check_against_measurements": "This kind of step is unchecked, as the check had no such case. On 16 measured enthalpies of reductive elimination (of H2, CH4, SiH4 or a halogen, mostly from groups 13 and 14), ωB97M-V is off by a mean of 11 kJ/mol (3.7%), and passes the marks that were set beforehand.", "check_of_the_search": "Of 139 random reactions that were searched again, with 2.5 times the effort and other random starts, 0 of 263 species and 2 of 32 saddles came out over 4 kJ/mol lower. The largest fall in a barrier was 41 kJ/mol (13%). The reaction enthalpies moved by a mean of 0.1 kJ/mol (0.04%). That leaves out 1 whose repeat hadn't ended.", "products_less_reactants": {"enthalpy_at_298_K_kJ_per_mol": {"ωB97M-V": 69.3, "PBE0-D3(BJ)": 79.3, "r²SCAN-D4": 70.5, "ωB97M(2)": 73.2, "CCSD(T)": 68.8}, "agreement": "The 5 values agree on its sign. They span 11 kJ/mol, or 15% of ωB97M-V's.", "its_parts_kJ_per_mol": {"ωB97M-V electronic energy": 81.1, "spin–orbit shift": 0.1, "PBE0-D3(BJ) zero-point energy": -15.5, "heating to 298 K": 3.6}, "PBE0-D3(BJ)_entropy_at_298_K_J_per_mol_K": 199, "ωB97M-V_Gibbs_energy_at_1_bar_kJ_per_mol": {"298 K": 10, "500 K": -32, "700 K": -75}, "D3(BJ)_dispersion's_part_of_PBE0's_value_kJ_per_mol": 19.3}, "barrier": {"path": "One step, in the reactant's spin, in which a hydrogen moves from the alkyl group's second carbon to the ligand's donor atom, whose bond to that group breaks. No other mechanism was searched, and one may be faster.", "search": "It's the lowest found in 48 tries with the learned potential OrbMol-v2, refined in PBE0-D3(BJ). Only the potential's own saddle, which lies close by, was followed downhill to both sides.", "check_against_measurements": "This kind of step is unchecked, as the check had no such case. A check on 9 measured activation energies (of β-hydride elimination from alkyls of B, Al and Ga, and of the decay of SiH4, Si2H6 and GeH4) missed its marks, as only 5 gave a saddle in PBE0. With ωB97M-V added for such saddles, 9 of the same cases give one, and ωB97M-V is off by a mean of 10 kJ/mol (6.3%), and most on Si2H6, whose saddle lies under its products. Its changes between like molecules are 83% off, and too few are clear for a verdict.", "from_the_separate_reactants_to_the_saddle_without_tunnelling": {"enthalpy_at_298_K_kJ_per_mol": {"ωB97M-V": 287.6, "PBE0-D3(BJ)": 277.4, "r²SCAN-D4": 274.8, "ωB97M(2)": 289.3, "CCSD(T)": 288.5}, "agreement": "The 5 values agree on its sign. They span 15 kJ/mol, or 5% of ωB97M-V's.", "its_parts_kJ_per_mol": {"ωB97M-V electronic energy": 302.7, "spin–orbit shift": 0.1, "PBE0-D3(BJ) zero-point energy": -14.9, "heating to 298 K": -0.3}, "PBE0-D3(BJ)_entropy_at_298_K_J_per_mol_K": -2, "ωB97M-V_Gibbs_energy_at_1_bar_kJ_per_mol": {"298 K": 288, "500 K": 289, "700 K": 290}, "D3(BJ)_dispersion's_part_of_PBE0's_value_kJ_per_mol": -3.6}, "saddle_in_PBE0-D3(BJ)": {"imaginary_wavenumber_cm⁻¹": 717, "breaking": [{"bond": "C–H", "length_Å": 1.763, "order": 0.26}, {"bond": "N–C", "length_Å": 1.554, "order": 0.86}], "forming": [{"bond": "N–H", "length_Å": 1.125, "order": 0.6}], "moving_hydrogen's_intrinsic_charge_e": 0.28, "centre's_intrinsic_charge_e": 1.4, "atoms_Å": "Hf 0.000 0.000 0.000; C 1.380 -1.681 -2.371; C 0.850 -0.472 -3.116; C -0.234 -0.804 -4.086; N 0.080 0.438 -2.119; H 2.054 -1.418 -1.550; H 1.927 -2.324 -3.060; H 0.551 -2.279 -1.976; H 1.695 0.137 -3.469; H -0.826 0.065 -2.671; H -0.224 -1.835 -4.440; H -0.292 -0.112 -4.928; H 0.172 1.403 -2.420; C 2.254 -1.258 1.814; N 1.785 -0.248 0.903; C 2.807 0.710 0.556; H 3.089 -1.832 1.387; H 2.608 -0.821 2.758; H 1.457 -1.965 2.050; H 2.423 1.457 -0.152; H 3.175 1.258 1.435; H 3.672 0.233 0.074; C -1.994 -2.280 -0.714; N -1.265 -1.538 0.287; C -1.606 -1.916 1.636; H -1.755 -1.932 -1.726; H -1.761 -3.353 -0.668; H -3.079 -2.174 -0.577; H -1.346 -2.962 1.846; H -1.071 -1.294 2.365; H -2.680 -1.794 1.834; C -2.281 1.835 0.743; N -0.852 1.633 0.832; C -0.217 2.661 1.618; H -2.524 2.788 0.254; H -2.756 1.038 0.164; H -2.752 1.847 1.736; H 0.858 2.488 1.694; H -0.620 2.694 2.640; H -0.368 3.657 1.178"}}, "rates": {"method": "Transition-state theory for this one path, with no tunnelling or recrossing. It's capped where the step or its reverse would outrun the collisions of hard spheres 5 Å across. It's the forward rate alone, in the high-pressure limit, so a small molecule at a reactor's pressure can be far slower, and a surface far faster. The rates aren't checked against measurements, and an error of 10 kJ/mol changes one 8-fold at 300 °C. The methods share their entropies, whose error can be tenfold too, and isn't in the spread.", "200 °C": {"log10_of_the_rate_per_s": {"ωB97M-V": -18.9, "PBE0-D3(BJ)": -17.8, "r²SCAN-D4": -17.5, "ωB97M(2)": -19.1, "CCSD(T)": -19.0}, "spread_across_methods_in_powers_of_ten": 1.6, "in_ωB97M-V": {"set_by": "the saddle", "ΔH_kJ_per_mol": 288, "log10_of_the_prefactor_of_exp(−ΔH/RT)_per_s": 12.8}}, "300 °C": {"log10_of_the_rate_per_s": {"ωB97M-V": -13.3, "PBE0-D3(BJ)": -12.4, "r²SCAN-D4": -12.1, "ωB97M(2)": -13.5, "CCSD(T)": -13.4}, "spread_across_methods_in_powers_of_ten": 1.3, "in_ωB97M-V": {"set_by": "the saddle", "ΔH_kJ_per_mol": 287, "log10_of_the_prefactor_of_exp(−ΔH/RT)_per_s": 12.9}}, "400 °C": {"log10_of_the_rate_per_s": {"ωB97M-V": -9.3, "PBE0-D3(BJ)": -8.6, "r²SCAN-D4": -8.3, "ωB97M(2)": -9.5, "CCSD(T)": -9.4}, "spread_across_methods_in_powers_of_ten": 1.1, "in_ωB97M-V": {"set_by": "the saddle", "ΔH_kJ_per_mol": 287, "log10_of_the_prefactor_of_exp(−ΔH/RT)_per_s": 13.0}}}, "species": [{"species": "Hf(NHiPr)(NMe2)3", "name": "tris(dimethylamido)(isopropylamido)hafnium", "formula": "C9H26HfN4", "spin": "singlet", "starts_relaxed": {"by the learned potential": 44, "by DFT, until clearly higher": 2}, "in_PBE0-D3(BJ)": {"bonds_to_the_centre": [{"ligand": "NHiPr", "count": 1, "distances_Å": {"Hf–N": 2.041}, "bond_order": 1.0, "relaxed_force_constant_N_per_m": 290, "ligand's_intrinsic_charge_e": -0.34}, {"ligand": "NMe2", "count": 1, "distances_Å": {"Hf–N": 2.048}, "bond_order": 0.91, "relaxed_force_constant_N_per_m": 288, "ligand's_intrinsic_charge_e": -0.37}, {"ligand": "NMe2", "count": 2, "distances_Å": {"Hf–N": 2.033}, "bond_order": 0.97, "relaxed_force_constant_N_per_m": 294, "ligand's_intrinsic_charge_e": -0.33}], "angles_degrees": {"N–Hf–N": [106, 107, 109, 110, 111, 113]}, "centre's_charge_e": {"intrinsic": 1.37, "Bader": 2.45}, "dipole_moment_D": 0.33, "highest_filled_level_eV": -5.71, "orbital_gap_eV": 5.4, "zero_point_energy_kJ_per_mol": 927.9, "entropy_at_298_K_J_per_mol_K": 650, "strongest_harmonic_infrared_bands_[cm⁻¹,km/mol]": [[988, 347], [1214, 212], [1291, 215], [2960, 437], [2967, 355]], "atoms_Å": "Hf 0.000 0.000 0.000; C 1.576 1.861 -2.400; C 0.639 0.858 -3.049; C 1.415 -0.114 -3.929; N -0.129 0.167 -2.030; H 1.021 2.572 -1.783; H 2.129 2.425 -3.152; H 2.300 1.344 -1.763; H -0.050 1.420 -3.697; H 0.743 -0.839 -4.394; H 2.141 -0.664 -3.325; H 1.950 0.409 -4.726; H -0.820 -0.435 -2.466; C 2.758 -1.152 0.861; N 1.931 0.013 0.681; C 2.624 1.219 1.056; H 3.663 -1.113 0.235; H 3.092 -1.260 1.904; H 2.217 -2.065 0.599; H 1.979 2.094 0.939; H 2.956 1.190 2.105; H 3.521 1.388 0.440; C -0.465 -2.959 -0.121; N -0.931 -1.739 0.490; C -2.010 -1.968 1.415; H 0.331 -2.757 -0.848; H -0.062 -3.668 0.618; H -1.269 -3.476 -0.666; H -1.711 -2.638 2.235; H -2.344 -1.028 1.857; H -2.878 -2.430 0.922; C -1.717 2.647 0.260; N -0.955 1.577 0.847; C -0.847 1.698 2.281; H -1.267 3.630 0.472; H -1.769 2.527 -0.823; H -2.746 2.676 0.647; H -0.240 0.886 2.699; H -1.829 1.659 2.774; H -0.368 2.643 2.579"}}, {"species": "Hf(NH2)(NMe2)3", "name": "amidotris(dimethylamido)hafnium", "formula": "C6H20HfN4", "spin": "singlet", "starts_relaxed": {"by the learned potential": 32, "by DFT, until clearly higher": 2}, "in_PBE0-D3(BJ)": {"bonds_to_the_centre": [{"ligand": "NH2", "count": 1, "distances_Å": {"Hf–N": 2.049}, "bond_order": 0.98, "relaxed_force_constant_N_per_m": 287, "ligand's_intrinsic_charge_e": -0.39}, {"ligand": "NMe2", "count": 3, "distances_Å": {"Hf–N": 2.031}, "bond_order": 0.95, "relaxed_force_constant_N_per_m": 286, "ligand's_intrinsic_charge_e": -0.34}], "angles_degrees": {"N–Hf–N": [108, 109, 110, 112]}, "centre's_charge_e": {"intrinsic": 1.39, "Bader": 2.46}, "dipole_moment_D": 0.41, "highest_filled_level_eV": -5.83, "orbital_gap_eV": 5.49, "zero_point_energy_kJ_per_mol": 703.1, "entropy_at_298_K_J_per_mol_K": 585, "strongest_harmonic_infrared_bands_[cm⁻¹,km/mol]": [[419, 145], [988, 359], [1293, 157], [2964, 642], [2998, 302]], "atoms_Å": "Hf 0.000 0.000 0.000; N 1.596 -1.255 -0.277; H 1.578 -2.192 -0.654; H 2.544 -1.059 0.012; C -2.109 -2.021 -0.441; N -1.691 -1.010 0.498; C -2.550 -0.932 1.648; H -2.094 -3.030 -0.002; H -1.449 -2.041 -1.318; H -3.126 -1.839 -0.816; H -3.585 -0.688 1.366; H -2.584 -1.882 2.201; H -2.204 -0.157 2.335; C 0.799 0.767 2.734; N 0.468 1.335 1.448; C 0.536 2.772 1.443; H 1.817 1.033 3.052; H 0.109 1.103 3.522; H 0.748 -0.328 2.705; H 0.283 3.161 0.456; H 1.543 3.132 1.701; H -0.160 3.214 2.170; C 0.637 1.436 -2.643; N -0.386 1.043 -1.706; C -1.700 1.427 -2.157; H 0.470 0.995 -3.638; H 0.671 2.527 -2.775; H 1.623 1.110 -2.305; H -1.789 2.518 -2.267; H -1.941 0.984 -3.135; H -2.464 1.102 -1.447"}}, {"species": "propene", "name": "propene", "formula": "C3H6", "smiles": "C=CC", "spin": "singlet"}], "run_times": ["search over shapes, conformers and spins, with the learned potential OrbMol-v2, 3 runs (9 to 40 atoms): 18 to 742 s each on 4 vCPUs (AMD EPYC).", "PBE0-D3(BJ) relaxations and vibrations, in the DFT code, 2 runs (31 to 40 atoms): 446 to 1,164 s each on 16 vCPUs (AMD EPYC).", "single points in four functionals, with PBE0's charges and bond orders, in the DFT code, 3 runs (31 to 40 atoms): 144 to 463 s each on 16 vCPUs (AMD EPYC).", "PBE0-D3(BJ) relaxations and vibrations, in the DFT code (9 atoms): 12 s on 4 vCPUs (AMD EPYC).", "single points in four functionals, with PBE0's charges and bond orders, in the DFT code (9 atoms): 27 s on 4 vCPUs (AMD EPYC).", "PBE0 single points without and with spin–orbit coupling, in the DFT code, 3 runs (31 to 40 atoms): 11 to 50 s each on 16 vCPUs (AMD EPYC).", "CCSD(T) in a triple-zeta basis, and MP2 in a quadruple-zeta one, in the DFT code, 3 runs (31 to 40 atoms): 63 to 131 s each on one H200.", "PBE0 single points without and with spin–orbit coupling, in the DFT code (9 atoms): 4 s on 4 vCPUs (AMD EPYC).", "CCSD(T) in a triple-zeta basis, and MP2 in a quadruple-zeta one, in the DFT code (9 atoms): 7 s on 8 vCPUs (AMD EPYC).", "search for the saddle point, with the learned potential OrbMol-v2 (40 atoms): 2,196 s on 4 vCPUs (AMD EPYC).", "PBE0-D3(BJ) saddle search and vibrations, in the DFT code (40 atoms): 702 s on 16 vCPUs (AMD EPYC)."]}